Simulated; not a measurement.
{"formula": "ZnSnF4", "space_group": "P1", "property": "refractive index and optical absorption", "method": {"name": "r²SCAN by independent particles, moved to HSE06's gap, without excitons, local fields, phonons or spin–orbit coupling", "program": "dft", "known_error": "In our tests on 54 crystals with direct gaps over 1.2 eV, it missed the refractive index measured below the gap by 3% on average, while Abbe numbers were about a quarter too high, and absorption near the edge was often only half the measured."}, "notes": ["The onsets rest on HSE06's gap, which is too narrow in such halides, and leave out excitons, which lower a real edge and so take back part of that error. In our tests on five, that gap lay from 1.5 eV under the measured edge of absorption to 0.3 above it.", "Coordinates of k are in the reciprocal axes of the conventional cell.", "The remaining notes are on the crystal's structure and ground state.", "The gap of a halide in r²SCAN is typically 25 to 35% too narrow, by our tests."], "caution": "The crystal's structure or ground state is in some doubt; see the notes after the results.", "structure": {"cell": {"a": 4.977, "b": 5.552, "c": 7.033, "alpha": 108.06, "beta": 107.65, "gamma": 90.79}, "sites": [["Zn", "1a", 0, 0, 0], ["Zn", "1a", 0.4938, 0.5338, 0.9866], ["Sn", "1a", 0.2299, 0.5837, 0.3873], ["Sn", "1a", 0.7767, 0.1784, 0.5705], ["F", "1a", 0.0343, 0.9417, 0.7019], ["F", "1a", 0.1507, 0.4289, 0.7158], ["F", "1a", 0.261, 0.7843, 0.129], ["F", "1a", 0.3115, 0.3084, 0.1062], ["F", "1a", 0.6678, 0.7489, 0.8743], ["F", "1a", 0.7358, 0.2587, 0.8878], ["F", "1a", 0.8146, 0.6658, 0.273], ["F", "1a", 0.9926, 0.2081, 0.2996]], "relaxed_in": "r²SCAN", "starting_structure": "a calculated one from the Alexandria database"}, "values": {"refractive_index_at_long_wavelengths": 1.73, "electronic_permittivity": 3.0, "refractive_index_at_589_nm": 1.77, "refractive_index_at_589_nm_by_polarisation": {"nearly perpendicular to the ab plane": 1.72, "at 8° from a": 1.76, "at 8° from b": 1.84}, "birefringence_at_long_wavelengths": 0.095, "birefringence_at_589_nm": 0.124, "abbe_number": 24, "onset_of_direct_absorption_at_1_per_μm_eV": 4.6, "onset_above_band_gap_eV": 0.09, "onset_of_direct_absorption_at_10_per_μm_eV": 4.78, "direct_absorption_at_589_nm_per_μm": 0, "efficiency_of_an_ideal_solar_cell_0.5_μm_thick_by_direct_absorption_percent": 0.0}, "ground_state": {"method": "r²SCAN", "program": "dft", "energy_above_hull_meV_per_atom": 35, "magnetic_order": "none"}, "notes_on_the_results": {"notes": ["Every transition is moved up by 0.73 eV, which makes the least direct gap 4.55 eV, as in HSE06. The band gap in HSE06 is 4.51 eV, and without phonons nothing is absorbed between the two.", "The transition across r²SCAN's least direct gap, at the zone-boundary point k = (0, 0, 0.5), is weak: its Kane energy 2|p|²/m is 0.30 eV, as a mean over polarisations. The first transition at that point whose mean Kane energy is 1 eV or more lies 0.40 eV higher.", "Some polarisation reaches 1 per μm at 4.56 eV, and at 5.04 eV all of them do, a spread of 0.48 eV. The first polarisation lies at 10° from b and the last at 18° from c, 88° apart.", "Up to 12 eV, the mean ε₂, smoothed by 0.1 eV, has peaks of 3.8 at 5.2 eV, 2.7 at 6.6 eV, 3.0 at 7.6 eV and 2.0 at 8.7 eV.", "The remaining notes are on the crystal's structure and ground state.", "Another structure of this formula, one from Alexandria in space group P-1, lies 16 meV per atom below the crystal."]}, "run_times": {"this_property": ["HSE06 single point with band energies (12 atoms, 36 k-points, bands at 7 k-points): 27 s on 16 vCPUs (AMD EPYC).", "r²SCAN single point with independent-particle optics (12 atoms, 120 k-points, 92 bands, k·p interpolation between the k-points): 73 s on 4 vCPUs (AMD EPYC).", "r²SCAN single point with independent-particle optics (12 atoms, 120 k-points, 1 k-point for the optics, 22 empty bands): 41 s on 4 vCPUs (AMD EPYC).", "Together these used 15 vCPU-minutes."]}}